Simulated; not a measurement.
{"material": "amorphous In₈₆Zn₁₄ oxide", "family": "amorphous oxide semiconductors", "design": {"base": "In", "second": "Zn", "second_percent": 14, "third": null, "third_percent": 0, "fourth": null, "fourth_percent": 0}, "nominal_atomic_percent": {"In": 35.39, "O": 58.85, "Zn": 5.76}, "method": "One cell of this glass, which learned potentials quenched from the melt and DFT then relaxed. One cell's values scatter about the glass's. Springs kept the hot anions from pairing. So fast a quench leaves more disorder than a real glass has, and the composition may really crystallise or unmix. VASP then calculated the cells in r²SCAN+rVV10 at one k-point, without spin. A cell counts as relaxed if no force is over 0.15 eV/Å. A learned potential proposes how the ions follow a strain or a field, and directions in which it slides are pinned. That can leave one cell's modulus a fifth too high. The moduli are Voigt's averages, an upper bound. Neighbours are counted within 1.32 times the cation's usual distance to its three nearest anions, and their means are over the cations. The mean bond length averages each kind of bond's median. The formation energy is from the elements' crystals and molecules, whose runs had their own cutoff and k-meshes, with no correction. The electrons' responses are plain r²SCAN's. The spectrum is of independent electrons on a finer mesh, with the empty bands raised by HSE06's shift. Tauc's line is fitted where α is 30,000 to 200,000 per cm, and no gap is given where it ends well below the cells' lowest transitions. The index is at 633 nm, from ε∞ in a finite field, with that spectrum's dispersion.", "check_against_measurements": {"summary": "Against measurements on dense films and bulk glasses of oxides and oxynitrides, this method's mean error, and its root-mean-square error in a change, were: density 1% low and 5% (45 cases); Young's modulus 18% low and 21% (29 cases); index 1% high and 3% (34 cases); dielectric constant κ 3% low and 37% (76 cases); Tauc gap 13% low and 23% (31 cases, and 1 with no value). Over amorphous materials of all sorts, they were 1% high and 2% for 50 bond lengths, and 1% high and 13% for 53 coordination numbers. No formation energy or thermal conductivity was compared.", "properties": {"density": {"bar": "met", "least_change_taken_as_resolved": "12%"}, "Young's modulus": {"bar": "missed, with an error in a change of 21% (23% among films), against a bar of 11% and 64% for predicting no change", "least_change_taken_as_resolved": "26%"}, "refractive index": {"bar": "missed, with an error in a change of 4.1% among films, against a bar of 3.5% and 19% for predicting no change", "least_change_taken_as_resolved": "7%"}, "dielectric constant κ": {"bar": "missed, with an error in a change of 37% (45% among films), against a bar of 15% and 90% for predicting no change", "least_change_taken_as_resolved": "57%"}, "mean bond length": {"bar": "missed, with an error in a change of 2.7% among films, against a bar of 2% and 22% for predicting no change", "least_change_taken_as_resolved": "4%"}, "mean coordination number": {"bar": "missed, with an error in a change of 13% (15% among films), against a bar of 10% and 69% for predicting no change", "least_change_taken_as_resolved": "17%"}}}, "atoms_in_the_cell": {"In": 36, "O": 60, "Zn": 6}, "density_g_per_cm3": 6.761, "youngs_modulus_gpa": 103.689, "mean_coordination": 5.357, "mean_bond_length_angstrom": 2.139, "formation_energy_ev_per_atom": -1.745, "bulk_modulus_gpa": 106.395, "shear_modulus_gpa": 38.76, "failures": [], "structure_from_the_learned_potential": {"cubic_cell_side_angstrom": 11.121, "positions_angstrom": {"In": [[11.052, 9.301, 10.478], [2.887, 0.706, 0.534], [9.866, 3.958, 6.855], [2.582, 3.643, 11.005], [5.343, 8.943, 0.234], [1.012, 3.312, 3.058], [6.277, 4.357, 6.396], [6.843, 7.481, 4.665], [10.244, 6.62, 2.161], [0.281, 5.952, 10.415], [6.233, 2.16, 0.79], [9.08, 3.611, 0.876], [10.485, 0.371, 1.725], [4.088, 2.287, 8.772], [0.035, 2.003, 9.597], [7.878, 10.17, 6.17], [3.371, 6.666, 10.689], [0.836, 7.676, 7.624], [0.122, 10.566, 7.37], [0.851, 5.749, 5.143], [8.323, 9.611, 2.334], [7.574, 2.15, 8.914], [5.868, 7.685, 8.113], [3.277, 5.473, 7.795], [8.916, 6.89, 7.6], [10.525, 8.885, 4.811], [3.458, 9.887, 8.787], [10.363, 1.523, 5.05], [4.99, 10.322, 3.346], [4.207, 3.098, 3.449], [1.702, 9.045, 2.011], [8.244, 10.486, 9.8], [7.153, 1.754, 3.899], [3.211, 8.508, 5.38], [3.213, 6.299, 2.606], [8.117, 7.09, 10.829]], "O": [[4.427, 8.03, 9.57], [0.474, 7.672, 0.78], [9.499, 2.806, 8.494], [10.252, 4.376, 2.69], [0.425, 1.282, 3.372], [4.473, 9.065, 7.083], [2.151, 7.778, 3.641], [10.351, 2.053, 0.466], [1.891, 6.584, 9.123], [10.053, 7.531, 9.563], [4.133, 10.511, 10.639], [10.481, 6.837, 4.218], [0.757, 4.0, 9.944], [5.975, 3.164, 8.117], [6.35, 0.006, 5.031], [2.128, 5.497, 0.796], [7.598, 0.141, 7.929], [1.386, 9.409, 8.804], [7.354, 6.282, 8.953], [0.504, 1.422, 6.843], [2.45, 2.553, 1.697], [8.213, 5.168, 6.44], [9.828, 10.794, 5.725], [8.65, 0.554, 2.919], [10.324, 11.037, 9.23], [2.111, 1.696, 9.896], [5.763, 3.078, 4.892], [6.21, 6.312, 0.408], [10.817, 5.853, 7.143], [3.878, 0.549, 7.76], [5.133, 6.012, 6.946], [7.239, 5.685, 3.823], [3.613, 7.945, 1.204], [10.879, 9.612, 2.89], [8.711, 2.768, 5.089], [6.288, 9.777, 1.855], [4.413, 2.363, 10.883], [8.478, 7.608, 1.734], [7.044, 8.802, 9.999], [7.172, 0.926, 10.569], [7.351, 3.576, 10.639], [0.249, 3.667, 5.398], [7.47, 3.363, 2.25], [10.07, 8.549, 6.999], [4.625, 4.804, 2.386], [4.996, 8.213, 4.149], [8.305, 8.95, 4.36], [3.087, 10.688, 2.331], [3.053, 3.501, 7.416], [2.309, 6.702, 6.349], [2.126, 4.915, 3.75], [1.22, 9.237, 6.004], [2.629, 2.3, 4.48], [1.051, 10.605, 0.606], [3.555, 10.591, 4.89], [9.588, 5.553, 0.323], [7.311, 8.139, 6.679], [5.386, 1.447, 2.614], [9.339, 10.066, 0.465], [4.123, 4.918, 9.74]], "Zn": [[8.668, 4.418, 3.951], [6.449, 5.374, 2.08], [4.856, 11.05, 6.296], [6.128, 4.966, 9.995], [1.915, 2.587, 6.249], [2.266, 0.506, 3.87]]}}, "structure_relaxed_by_dft": {"cubic_cell_side_angstrom": 11.045, "positions_angstrom": {"In": [[10.974, 9.236, 10.386], [2.89, 0.662, 0.519], [9.958, 3.81, 6.819], [2.494, 3.576, 10.91], [5.349, 8.704, 0.299], [1.032, 3.34, 3.059], [6.277, 4.348, 6.325], [6.755, 7.391, 4.662], [10.276, 6.54, 2.089], [0.247, 5.813, 10.24], [6.125, 2.213, 0.742], [8.992, 3.579, 0.878], [10.444, 0.384, 1.67], [4.002, 2.282, 8.661], [0.003, 1.952, 9.488], [7.775, 10.096, 6.136], [3.219, 6.571, 10.755], [0.816, 7.637, 7.606], [0.17, 10.586, 7.287], [0.978, 5.789, 5.049], [8.33, 9.524, 2.346], [7.465, 2.172, 8.844], [5.843, 7.636, 8.112], [3.273, 5.468, 7.796], [8.876, 6.766, 7.523], [10.424, 8.761, 4.796], [3.478, 9.789, 8.785], [10.097, 1.379, 4.792], [4.979, 10.464, 3.248], [4.097, 3.173, 3.379], [1.668, 8.942, 2.028], [8.15, 10.43, 9.72], [7.088, 1.903, 3.851], [3.179, 8.486, 5.399], [3.548, 6.422, 2.904], [8.113, 7.048, 10.73]], "O": [[4.343, 7.872, 9.554], [0.499, 7.649, 0.736], [9.378, 2.816, 8.488], [10.205, 4.355, 2.647], [0.456, 1.262, 3.31], [4.5, 9.013, 7.056], [1.998, 7.677, 3.71], [10.287, 2.061, 0.441], [1.876, 6.567, 9.087], [9.98, 7.484, 9.471], [4.185, 10.358, 10.642], [10.328, 6.67, 4.207], [0.771, 3.914, 9.652], [5.875, 3.11, 7.977], [6.315, 0.083, 4.973], [1.857, 5.363, 0.749], [7.457, 0.156, 7.868], [1.391, 9.385, 8.736], [7.32, 6.196, 8.887], [0.319, 1.571, 6.745], [2.447, 2.525, 1.701], [8.263, 5.084, 6.325], [9.733, 10.668, 5.727], [8.675, 0.615, 3.025], [10.218, 10.943, 9.128], [2.064, 1.592, 9.806], [5.658, 3.143, 4.812], [6.171, 6.422, 0.447], [10.804, 5.751, 7.153], [3.796, 0.519, 7.707], [5.124, 5.972, 6.925], [7.227, 5.623, 3.81], [3.56, 7.858, 1.305], [10.74, 9.517, 2.882], [8.656, 2.807, 5.068], [6.264, 9.58, 1.944], [4.333, 2.303, 10.764], [8.506, 7.536, 1.704], [6.984, 8.73, 9.89], [7.175, 0.969, 10.542], [7.248, 3.62, 10.54], [0.287, 3.762, 5.208], [7.353, 3.33, 2.168], [10.011, 8.418, 6.912], [4.626, 4.778, 2.186], [4.795, 7.745, 4.124], [8.196, 8.869, 4.339], [3.038, 10.586, 2.326], [2.976, 3.519, 7.346], [2.328, 6.721, 6.358], [2.363, 4.872, 3.76], [1.215, 9.285, 5.935], [2.635, 2.237, 4.471], [1.047, 10.519, 0.601], [3.608, 10.476, 4.835], [9.521, 5.481, 0.263], [7.261, 8.06, 6.642], [5.315, 1.466, 2.574], [9.255, 10.026, 0.462], [4.062, 4.878, 9.741]], "Zn": [[8.877, 4.693, 4.199], [6.488, 5.307, 2.053], [4.848, 11.032, 6.269], [6.032, 5.01, 9.972], [1.833, 2.632, 6.158], [2.232, 0.468, 3.883]]}}, "run_times": ["melt and quench on the learned potential PET-MAD-S 1.6 (with VASP's single points, to correct its pressure), 5 runs (100 to 102 atoms): 2,773 to 7,014 s each on 16 vCPUs (AMD EPYC, Intel Xeon).", "r²SCAN+rVV10 relaxation in VASP, 6 runs (100 to 102 atoms): 950 to 3,355 s each on 16 vCPUs (AMD EPYC, Intel Xeon).", "r²SCAN response to a field in VASP, 4 runs (102 atoms): 1,815 to 4,184 s each on 16 vCPUs (AMD EPYC, Intel Xeon).", "r²SCAN+rVV10 force constants in VASP, 4 runs (102 atoms): 1,377 to 1,902 s each on 16 vCPUs (AMD EPYC, Intel Xeon).", "r²SCAN+rVV10 elastic constants in VASP, 6 runs (100 to 102 atoms): 2,341 to 4,220 s each on 16 vCPUs (AMD EPYC, Intel Xeon).", "HSE06 levels in VASP, 4 runs (102 atoms): 290 to 460 s each on 16 vCPUs (AMD EPYC).", "r²SCAN optical spectrum in VASP, 4 runs (102 atoms): 1,459 to 2,633 s each on 16 vCPUs (AMD EPYC).", "melt and quench on the learned potential PET-MAD-S 1.6 (102 atoms): 2,535 s on 16 vCPUs (Intel Xeon)."]}